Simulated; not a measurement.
{"formula": "Ta3SBr4Cl3", "space_group": "P3m1", "property": "orbital make-up of the electronic states", "method": {"name": "r²SCAN+rVV10, with Löwdin's projections of the states", "program": "our DFT code", "known_error": "In our tests on 61 crystals, our DFT code and VASP agreed within 0.05 eV on a centre and 1 point on a share nine times in ten, but another choice of orbitals often changes a share by 10 to 60% of itself, and typically moves a centre by 0.1 eV, or by 0.3 for an early metal's d and 0.7 for a metal's p."}, "notes": ["Our DFT code projects the states on free atoms' orbitals, made orthogonal by Löwdin's method, and our own script averages over energy, so counts and shares are approximate.", "A shell's centre is the mean energy of the middle 80% of its filled states, over all its element's atoms, and its marks are the means around their 10% and 90% points. Its count includes its share of the bonds, so a formally empty shell has one too.", "Energies are from the valence-band top, and states are counted down to −17 eV. A shell may have gaps between its marks, so its centre is a mean and needn't be a level. Weight in a distant band can pull a mark far out, and the centre too.", "The shares of the highest filled and the lowest empty state are means over any states that are degenerate with them. Those within 0.3 eV can differ, since a flatter band nearby can outweigh that state.", "The rest of the states lies in shells that aren't named, such as most elements' outer s, or in no orbital, as between the atoms. Most metals' empty p shells aren't projected on, so their neighbours' counts and shares take in part of that weight.", "These states are calculated without spin–orbit coupling, which would split Br 4p and Ta 5d.", "The remaining notes are on the crystal's structure and ground state.", "The gap of a halide in r²SCAN+rVV10 is typically 25 to 35% too narrow, by our tests."], "structure": {"cell": {"a": 6.987, "c": 6.19}, "sites": [["Ta", "3d", 0.1341, 0.8659, 0], ["S", "1a", 0, 0, 0.2833], ["Br", "1b", "1/3", "2/3", 0.7678], ["Br", "3d", 0.5024, 0.4976, 0.2316], ["Cl", "3d", 0.8345, 0.1655, 0.7485]], "relaxed_in": "r²SCAN+rVV10", "starting_structure": "a calculated one, made by putting other elements into a structure from the Materials Project or the Crystallography Open Database and relaxing it with the learned potential PET-OMat"}, "values": {"filled_shells": {"Ta 5d": {"electrons_per_atom": 3.7, "centre_eV": -2.78, "lower_mark_eV": -7.4, "upper_mark_eV": -0.1}, "S 3p": {"electrons_per_atom": 4.3, "centre_eV": -3.41, "lower_mark_eV": -5.4, "upper_mark_eV": -1.5}, "Br 4p": {"electrons_per_atom": 5.3, "centre_eV": -3.59, "lower_mark_eV": -5.5, "upper_mark_eV": -2.0}, "Cl 3p": {"electrons_per_atom": 5.2, "centre_eV": -5.06, "lower_mark_eV": -6.3, "upper_mark_eV": -3.3}}, "shares_within_0.3_eV_of_the_valence_band_top_percent": {"Ta 5d": 82, "Br 4p": 8, "S 3p": 5, "Cl 3p": 3, "the rest": 3}, "shares_within_0.3_eV_of_the_conduction_band_bottom_percent": {"Ta 5d": 71, "Cl 3p": 17, "Br 4p": 5, "S 3p": 2, "the rest": 5}, "shares_of_the_highest_filled_state_percent": {"Ta 5d": 79, "Br 4p": 10, "S 3p": 4, "Cl 3p": 3, "the rest": 4}, "shares_of_the_lowest_empty_state_percent": {"Ta 5d": 72, "Cl 3p": 17, "Br 4p": 4, "S 3p": 1, "the rest": 5}}, "ground_state": {"method": "r²SCAN+rVV10", "program": "our DFT code", "energy_above_hull_meV_per_atom": 0, "magnetic_order": "none"}, "run_times": {"this_property": ["Our DFT code, r²SCAN+rVV10 single point with density of states (11 atoms, 4×4×4 k-mesh, 9×9×9 k-mesh for the density of states): 29 s on 16 vCPUs (Intel Xeon)."]}}